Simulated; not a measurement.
{"material": "amorphous Si₀.₆Ta₀.₄O₁.₆N₀.₄ on monolayer WS₂", "family": "amorphous insulators on monolayer channels", "design": {"channel": "WS2", "host": "Si", "guest": "Ta", "share": 0.4, "nitrogen": 0.2}, "what": "one periodic stack of amorphous Si₀.₆Ta₀.₄O₁.₆N₀.₄ and monolayer WS₂, with two interfaces", "formula": "Ta16W12H8N16O68S24Si24", "method": "A stack is periodic, with one perfect trigonal prismatic sheet of 12 formula units between the two faces of a film of the insulator. The film was melted and quenched alone by the learned potential PET-MAD, with every mass set to 25 u, and four hydrogens on each face, which extra anions balance (two H₂O in an oxide). Restraints kept it within 21 Å, the anions apart, and each hydrogen on an anion near its face. That potential, with D3's dispersion, laid the sheet on the film and set the stack's height. Then r²SCAN+rVV10 relaxed its atoms for up to about eight steps at Γ, and r²SCAN at one other k-point lined up the sheet and the film's middle by the potentials at their atoms. The insulator's edges are medians over 6 cells of the glass alone, which PET-MAD quenched and r²SCAN relaxed. They are from PBE0 with 1/ε∞ of exact exchange, in one snapshot of PET-MAD's zero-point and 300 K vibrations. The sheet is cut from the 2H crystal, as r²SCAN+rVV10 relaxes that. Its edges are the free sheet's in HSE06, each moved as spin–orbit coupling moves r²SCAN's. The code is our DFT code, but for the crystal, the spin–orbit shifts and the glass's ε∞, which are VASP's.", "check_against_measurements": {"summary": "This method failed its check, against 20 barriers for holes by photoemission on MoS₂ and WS₂ of one or more layers. A change of insulator was 1.31 eV off (root mean square), where 0.5 was allowed and predicting no change gives 1.28. The values were 1.0 eV off, and the worst, one each of TiO₂ and ZnO, 2.5 eV. Three changes of channel on silica were 0.95 eV off, against 0.57. Six conduction edges by internal photoemission were from 0.4 eV too low to 1.4 eV too high. These figures are from before hydrogen was tethered to the anions in the melt. The channel's gap, which the barrier for electrons subtracts, is unchecked, as are the density, the permittivity and the bonds.", "properties": {}}, "caveats": ["The barriers rest on the dipoles of the film's faces, which the potential and the assumed amount of hydrogen set, and the standard errors leave that out. The potential feels no long-range field, and nothing keeps a film unpolarised. So a stack's barriers are for the film's middle, between faces whose own can differ by 2 eV. An insulator that is grown on a sheet may meet it quite differently, and its screening of the sheet's gap isn't included.", "A stack has a gap if r²SCAN gives it over 0.3 eV at its one k-point. The others are averaged in, and the mean is unsound if they are the majority.", "By our own rule, a cell is partly crystallised if its cations' strongest Bragg peak is over half a perfect crystal's. Glassy ones have 0.15 to 0.4 of it, and some lie between.", "The hybrid's gaps of these glasses can miss those of real films by about 2 eV either way. Silica's is 9.9 eV against a measured 8.9 (Afanas'ev and Stesmans, 2000).", "The quick quench leaves defects in some films, such as molecules of water, or silicon with under four anions."], "against_photoemission": "This very pair wasn't compared. In the check's SiO₂ on monolayer WS₂, the barrier for holes is 0.97 eV above one group's measured value. In the check's SiO₂ on multilayer WS₂, the insulator's conduction edge over the channel's valence edge is 0.59 eV above one group's measured value, and the barrier for holes is 0.85 eV above one group's measured value. Nitrogen moves the valence edge, and this design may miss by another amount.", "this_stack": {"electron_barrier_ev": 1.277, "hole_barrier_ev": 2.102, "r2scan_gap_at_one_k_point_ev": 0.015}, "mean_of_all_stacks": {"electron_barrier_ev": 1.044, "hole_barrier_ev": 2.334, "percent_with_a_gap": 81.25}, "partly_crystallised": false, "strongest_bragg_peak_of_the_cations": 0.237, "closest_pair_across_without_hydrogen": {"atoms": "S–N", "angstrom": 3.23}, "hydrogens_on_no_anion": 0, "oxygens_with_two_or_more_hydrogens": 0, "silicons_with_under_four_anions": 2, "quench_ps": 13.8, "structure_from_learned_potential": {"lattice_angstrom": [[10.97, 0.0, 0.0], [-5.485, 9.5, 0.0], [0.0, 0.0, 28.052]], "sites_fractional": [["W", 0.1656, 0.6669, 0.0538], ["S", 0.8323, 0.3341, 0.9974], ["S", 0.8318, 0.3339, 0.1085], ["W", 0.332, 0.0007, 0.054], ["S", 0.9999, 0.6681, 0.998], ["S", 0.9993, 0.667, 0.1095], ["W", 0.1656, 0.1673, 0.0535], ["S", 0.8331, 0.8346, 0.9982], ["S", 0.8325, 0.8347, 0.1096], ["W", 0.3329, 0.5012, 0.0532], ["S", 0.9993, 0.1671, 0.9978], ["S", 0.9997, 0.1683, 0.1091], ["W", 0.4997, 0.8344, 0.0539], ["S", 0.1663, 0.5013, 0.9978], ["S", 0.1669, 0.501, 0.1088], ["W", 0.4994, 0.3349, 0.0535], ["S", 0.1658, 0.0005, 0.9981], ["S", 0.166, 0.0018, 0.1095], ["W", 0.6664, 0.6678, 0.0537], ["S", 0.3323, 0.334, 0.9978], ["S", 0.3324, 0.3349, 0.1086], ["W", 0.8326, 0.0011, 0.0537], ["S", 0.4998, 0.6683, 0.9979], ["S", 0.4993, 0.6673, 0.1091], ["W", 0.6659, 0.1674, 0.0534], ["S", 0.332, 0.8332, 0.9986], ["S", 0.3326, 0.8341, 0.1094], ["W", 0.8324, 0.5007, 0.0534], ["S", 0.4984, 0.1679, 0.9984], ["S", 0.4994, 0.168, 0.1093], ["W", 0.9991, 0.8341, 0.054], ["S", 0.666, 0.5013, 0.9978], ["S", 0.666, 0.5009, 0.1093], ["W", 0.9991, 0.334, 0.0532], ["S", 0.6657, 0.0003, 0.9979], ["S", 0.6658, 0.0015, 0.1094], ["Ta", 0.259, 0.2873, 0.3684], ["O", 0.9009, 0.991, 0.8076], ["O", 0.6292, 0.051, 0.5439], ["O", 0.8385, 0.6472, 0.3541], ["O", 0.6223, 0.7378, 0.3902], ["N", 0.6218, 0.9274, 0.8317], ["N", 0.5003, 0.7319, 0.3026], ["O", 0.8873, 0.5068, 0.8039], ["O", 0.2233, 0.5918, 0.2779], ["O", 0.4161, 0.7685, 0.5353], ["O", 0.8072, 0.7825, 0.7412], ["O", 0.5942, 0.8341, 0.6038], ["N", 0.8501, 0.7175, 0.539], ["N", 0.415, 0.1451, 0.5077], ["O", 0.9463, 0.5951, 0.4282], ["Ta", 0.8921, 0.7064, 0.7049], ["N", 0.9062, 0.6881, 0.2454], ["N", 0.9378, 0.3449, 0.401], ["Si", 0.049, 0.6353, 0.7897], ["O", 0.8829, 0.2246, 0.5835], ["Si", 0.4584, 0.7043, 0.581], ["O", 0.2163, 0.8142, 0.5167], ["Ta", 0.4388, 0.0005, 0.5248], ["O", 0.4728, 0.5764, 0.5606], ["Si", 0.5625, 0.803, 0.3527], ["Si", 0.4685, 0.4296, 0.548], ["Si", 0.4065, 0.2453, 0.4638], ["O", 0.3174, 0.4017, 0.6629], ["N", 0.8831, 0.9677, 0.5833], ["Ta", 0.9419, 0.7778, 0.3069], ["Ta", 0.5565, 0.1083, 0.3889], ["Si", 0.961, 0.0263, 0.6369], ["N", 0.1011, 0.7915, 0.8173], ["O", 0.4081, 0.7312, 0.2103], ["O", 0.3488, 0.9504, 0.5876], ["Si", 0.863, 0.2224, 0.4462], ["O", 0.8274, 0.0256, 0.6631], ["O", 0.3106, 0.2837, 0.2168], ["Si", 0.1597, 0.5755, 0.6073], ["Si", 0.5489, 0.5978, 0.804], ["N", 0.2453, 0.1961, 0.436], ["Ta", 0.5404, 0.5729, 0.4361], ["O", 0.3491, 0.8631, 0.274], ["O", 0.6788, 0.2297, 0.7448], ["O", 0.3824, 0.5364, 0.8162], ["O", 0.8694, 0.4519, 0.5594], ["Ta", 0.7456, 0.124, 0.7036], ["N", 0.0755, 0.1126, 0.3644], ["O", 0.1359, 0.159, 0.7335], ["Si", 0.2213, 0.9545, 0.7953], ["O", 0.7576, 0.5139, 0.7221], ["O", 0.6101, 0.4481, 0.574], ["O", 0.3394, 0.2997, 0.5779], ["O", 0.0922, 0.9147, 0.5782], ["O", 0.9225, 0.3101, 0.4949], ["O", 0.2725, 0.0496, 0.2611], ["Si", 0.9806, 0.0854, 0.3148], ["O", 0.7324, 0.6245, 0.4425], ["Si", 0.8743, 0.6843, 0.412], ["N", 0.9726, 0.4396, 0.2088], ["Si", 0.8682, 0.2812, 0.3446], ["Si", 0.2212, 0.4748, 0.7981], ["Ta", 0.0474, 0.0459, 0.4343], ["O", 0.202, 0.9609, 0.7371], ["Ta", 0.7117, 0.867, 0.7862], ["O", 0.1349, 0.6037, 0.3671], ["O", 0.088, 0.1478, 0.2695], ["O", 0.6604, 0.1103, 0.6457], ["O", 0.3257, 0.6494, 0.6167], ["O", 0.9166, 0.1089, 0.4425], ["Ta", 0.3171, 0.7282, 0.4765], ["O", 0.1262, 0.3206, 0.8238], ["O", 0.416, 0.9154, 0.4551], ["Si", 0.0369, 0.5228, 0.4135], ["N", 0.4726, 0.9972, 0.9022], ["O", 0.0319, 0.6714, 0.7338], ["O", 0.1478, 0.5665, 0.4573], ["Si", 0.2749, 0.2618, 0.6307], ["Si", 0.1875, 0.8423, 0.5725], ["O", 0.1117, 0.4718, 0.5612], ["Si", 0.2521, 0.1856, 0.2629], ["O", 0.2169, 0.4475, 0.742], ["O", 0.8877, 0.9136, 0.304], ["Si", 0.9537, 0.8927, 0.5472], ["O", 0.6537, 0.2527, 0.8378], ["O", 0.2985, 0.146, 0.6625], ["N", 0.2032, 0.0809, 0.8233], ["O", 0.6949, 0.1453, 0.4394], ["O", 0.1538, 0.5764, 0.8048], ["Si", 0.2954, 0.9542, 0.301], ["O", 0.0183, 0.9796, 0.4984], ["O", 0.131, 0.8526, 0.3207], ["Ta", 0.1273, 0.351, 0.6851], ["Si", 0.1372, 0.5067, 0.3233], ["O", 0.0195, 0.9375, 0.6737], ["O", 0.3814, 0.9778, 0.7992], ["O", 0.6624, 0.95, 0.7363], ["Si", 0.1726, 0.0549, 0.6998], ["O", 0.9766, 0.8535, 0.4119], ["O", 0.7009, 0.2333, 0.347], ["O", 0.194, 0.4081, 0.3475], ["O", 0.3362, 0.2652, 0.3121], ["O", 0.584, 0.4661, 0.7974], ["O", 0.5675, 0.9418, 0.3721], ["O", 0.4266, 0.6516, 0.4554], ["O", 0.8416, 0.6643, 0.6413], ["O", 0.445, 0.4438, 0.39], ["O", 0.9382, 0.2524, 0.7148], ["O", 0.8731, 0.1439, 0.3238], ["O", 0.0865, 0.477, 0.6538], ["Si", 0.9448, 0.3596, 0.5492], ["N", 0.4694, 0.4159, 0.4872], ["Ta", 0.5397, 0.0376, 0.8384], ["O", 0.3943, 0.0396, 0.3456], ["Ta", 0.8031, 0.5723, 0.5793], ["O", 0.4998, 0.2277, 0.4203], ["Ta", 0.0872, 0.1407, 0.8], ["Si", 0.38, 0.7324, 0.267], ["O", 0.97, 0.409, 0.3089], ["N", 0.9999, 0.3568, 0.2081], ["N", 0.0965, 0.1938, 0.6387], ["O", 0.1105, 0.6931, 0.6023], ["Ta", 0.7334, 0.0316, 0.594], ["Ta", 0.7088, 0.3999, 0.7758], ["H", 0.4771, 0.707, 0.2002], ["H", 0.895, 0.7278, 0.214], ["H", 0.9183, 0.6036, 0.2387], ["H", 0.3749, 0.2758, 0.1954], ["H", 0.4916, 0.9392, 0.9264], ["H", 0.6772, 0.2935, 0.8695], ["H", 0.4178, 0.0373, 0.9189], ["H", 0.0989, 0.7906, 0.8537]]}, "structure_after_r2scan": {"lattice_angstrom": [[10.97, 0.0, 0.0], [-5.485, 9.5, 0.0], [0.0, 0.0, 28.052]], "sites_fractional": [["W", 0.1566, 0.6584, 0.0418], ["S", 0.8231, 0.3253, 0.9854], ["S", 0.8232, 0.3255, 0.097], ["W", 0.3238, 0.9923, 0.0417], ["S", 0.9907, 0.6591, 0.9857], ["S", 0.9898, 0.6588, 0.0975], ["W", 0.1569, 0.159, 0.0414], ["S", 0.8237, 0.8257, 0.9855], ["S", 0.8237, 0.8257, 0.0974], ["W", 0.3239, 0.4927, 0.0415], ["S", 0.9903, 0.1589, 0.9855], ["S", 0.9905, 0.1591, 0.0974], ["W", 0.4903, 0.8256, 0.0418], ["S", 0.1571, 0.4924, 0.9856], ["S", 0.1572, 0.4919, 0.0974], ["W", 0.4906, 0.3264, 0.0416], ["S", 0.157, 0.9921, 0.9857], ["S", 0.1569, 0.9924, 0.0974], ["W", 0.6572, 0.6592, 0.0414], ["S", 0.3237, 0.3259, 0.9856], ["S", 0.3236, 0.3257, 0.0972], ["W", 0.8238, 0.9923, 0.0415], ["S", 0.4905, 0.6595, 0.9856], ["S", 0.4906, 0.6589, 0.0975], ["W", 0.6569, 0.1587, 0.0415], ["S", 0.3228, 0.8245, 0.9862], ["S", 0.3234, 0.8256, 0.0977], ["W", 0.8235, 0.4924, 0.0413], ["S", 0.4908, 0.1602, 0.986], ["S", 0.4904, 0.1593, 0.0975], ["W", 0.99, 0.8255, 0.0415], ["S", 0.657, 0.4924, 0.9854], ["S", 0.6574, 0.4926, 0.0974], ["W", 0.9903, 0.3255, 0.0414], ["S", 0.657, 0.9918, 0.9858], ["S", 0.6572, 0.9924, 0.0975], ["Ta", 0.2517, 0.294, 0.371], ["O", 0.9498, 0.9933, 0.8157], ["O", 0.6323, 0.0735, 0.5518], ["O", 0.8305, 0.6309, 0.3629], ["O", 0.6235, 0.7306, 0.387], ["N", 0.6656, 0.9533, 0.8334], ["N", 0.4703, 0.7159, 0.3063], ["O", 0.9133, 0.5245, 0.8167], ["O", 0.1957, 0.5856, 0.2807], ["O", 0.4388, 0.7939, 0.5294], ["O", 0.8631, 0.7767, 0.7517], ["O", 0.6036, 0.8459, 0.6022], ["N", 0.847, 0.7285, 0.5478], ["N", 0.4113, 0.151, 0.5118], ["O", 0.9425, 0.5975, 0.439], ["Ta", 0.9019, 0.667, 0.7147], ["N", 0.8805, 0.6727, 0.256], ["N", 0.9226, 0.3432, 0.4062], ["Si", 0.0772, 0.6364, 0.798], ["O", 0.8786, 0.2427, 0.5917], ["Si", 0.4687, 0.7232, 0.5764], ["O", 0.2191, 0.8212, 0.5157], ["Ta", 0.4476, 0.0121, 0.5261], ["O", 0.482, 0.594, 0.5564], ["Si", 0.5478, 0.7919, 0.3545], ["Si", 0.4718, 0.442, 0.5492], ["Si", 0.3999, 0.2473, 0.4672], ["O", 0.3299, 0.4219, 0.6665], ["N", 0.8953, 0.9931, 0.5856], ["Ta", 0.924, 0.7681, 0.3166], ["Ta", 0.5367, 0.0907, 0.3971], ["Si", 0.9772, 0.0519, 0.6387], ["N", 0.1455, 0.8046, 0.8171], ["O", 0.383, 0.723, 0.2135], ["O", 0.3512, 0.9514, 0.587], ["Si", 0.8533, 0.22, 0.4515], ["O", 0.8409, 0.0445, 0.6649], ["O", 0.2826, 0.2664, 0.2166], ["Si", 0.1659, 0.5869, 0.6082], ["Si", 0.5797, 0.6119, 0.8074], ["N", 0.2381, 0.1994, 0.4391], ["Ta", 0.5377, 0.5766, 0.4377], ["O", 0.3321, 0.8587, 0.2774], ["O", 0.6968, 0.214, 0.7659], ["O", 0.4125, 0.5536, 0.8218], ["O", 0.8677, 0.4627, 0.5586], ["Ta", 0.7584, 0.1234, 0.714], ["N", 0.073, 0.1131, 0.3669], ["O", 0.1525, 0.165, 0.7359], ["Si", 0.2622, 0.9602, 0.7889], ["O", 0.7693, 0.4825, 0.7319], ["O", 0.6087, 0.458, 0.5779], ["O", 0.3401, 0.3196, 0.5795], ["O", 0.1007, 0.9279, 0.5767], ["O", 0.9188, 0.3051, 0.5003], ["O", 0.2619, 0.0498, 0.2674], ["Si", 0.9676, 0.0796, 0.3196], ["O", 0.7311, 0.6376, 0.4503], ["Si", 0.8698, 0.6837, 0.4196], ["N", 0.9375, 0.4096, 0.21], ["Si", 0.8497, 0.2724, 0.3503], ["Si", 0.2504, 0.4808, 0.8053], ["Ta", 0.0425, 0.0478, 0.4369], ["O", 0.2149, 0.961, 0.7323], ["Ta", 0.7531, 0.8701, 0.7969], ["O", 0.1076, 0.5994, 0.3693], ["O", 0.0684, 0.1384, 0.2725], ["O", 0.6569, 0.1015, 0.6572], ["O", 0.3337, 0.6664, 0.6107], ["O", 0.9096, 0.1087, 0.4445], ["Ta", 0.317, 0.7372, 0.4739], ["O", 0.1685, 0.3232, 0.8289], ["O", 0.4146, 0.9353, 0.4544], ["Si", 0.0253, 0.5208, 0.4186], ["N", 0.4743, 0.0012, 0.8871], ["O", 0.0562, 0.6491, 0.7404], ["O", 0.15, 0.5674, 0.4578], ["Si", 0.2828, 0.2831, 0.6335], ["Si", 0.1892, 0.8488, 0.5713], ["O", 0.1085, 0.476, 0.5642], ["Si", 0.2339, 0.1811, 0.266], ["O", 0.2342, 0.4596, 0.7482], ["O", 0.8736, 0.9065, 0.3114], ["Si", 0.9534, 0.904, 0.5517], ["O", 0.6708, 0.2638, 0.8529], ["O", 0.3095, 0.1661, 0.6624], ["N", 0.2602, 0.0944, 0.8186], ["O", 0.6843, 0.1392, 0.4466], ["O", 0.1708, 0.5688, 0.8168], ["Si", 0.2807, 0.9495, 0.3062], ["O", 0.0077, 0.9752, 0.4993], ["O", 0.1158, 0.8481, 0.3248], ["Ta", 0.1411, 0.3728, 0.6907], ["Si", 0.1133, 0.5008, 0.3267], ["O", 0.0373, 0.9644, 0.6704], ["O", 0.4196, 0.9789, 0.7845], ["O", 0.7125, 0.9539, 0.7424], ["Si", 0.1848, 0.0636, 0.6992], ["O", 0.9719, 0.8525, 0.4126], ["O", 0.6825, 0.2175, 0.354], ["O", 0.1788, 0.4098, 0.3517], ["O", 0.3218, 0.2754, 0.3124], ["O", 0.6108, 0.4751, 0.8073], ["O", 0.5575, 0.9312, 0.3756], ["O", 0.4293, 0.6601, 0.4529], ["O", 0.854, 0.6477, 0.649], ["O", 0.4381, 0.4404, 0.3928], ["O", 0.9529, 0.2646, 0.7188], ["O", 0.8607, 0.1373, 0.3303], ["O", 0.1065, 0.5032, 0.6582], ["Si", 0.9412, 0.3674, 0.5533], ["N", 0.4673, 0.4182, 0.4888], ["Ta", 0.5769, 0.0572, 0.8273], ["O", 0.3777, 0.0284, 0.3518], ["Ta", 0.8029, 0.5786, 0.585], ["O", 0.4886, 0.2226, 0.4236], ["Ta", 0.1301, 0.1454, 0.8038], ["Si", 0.3547, 0.7234, 0.2704], ["O", 0.9468, 0.3975, 0.3128], ["N", 0.0005, 0.3588, 0.2046], ["N", 0.1071, 0.2223, 0.6411], ["O", 0.1125, 0.7013, 0.6018], ["Ta", 0.7352, 0.0471, 0.6023], ["Ta", 0.7303, 0.4, 0.7945], ["H", 0.4301, 0.6748, 0.2021], ["H", 0.8575, 0.7061, 0.2253], ["H", 0.8918, 0.5876, 0.2494], ["H", 0.3588, 0.2714, 0.1982], ["H", 0.4627, 0.9195, 0.9072], ["H", 0.66, 0.2794, 0.8862], ["H", 0.4164, 0.0427, 0.9002], ["H", 0.1393, 0.8202, 0.8524]]}, "definitions": "The barrier for holes is the channel's valence edge less the insulator's, and that for electrons is the insulator's conduction edge less the channel's. By our own rule, the glass's valence edge passes over one filled level for every 20 anions, which in oxides usually puts it 0.2 to 0.7 eV under the highest, and with nitrogen can put it further. Its conduction edge passes over up to as many empty levels that are spread over fewer than ten atoms.", "run_times": ["r²SCAN and HSE06 on the channel in our DFT code, 2 runs (3 to 12 atoms): 22 to 28 s each on 16 vCPUs (AMD EPYC, Intel Xeon).", "melt, quench and vibrations of the glass with PET-MAD, 6 runs (105 atoms): 845 to 952 s each on 4 vCPUs (Intel Xeon).", "r²SCAN relaxation of the glass in our DFT code, 6 runs (105 atoms): 141 to 367 s each on 16 vCPUs (AMD EPYC, Intel Xeon).", "levels of the glass in our DFT code, once with HSE06 and twice with dielectric-dependent PBE0, 6 runs (105 atoms): 187 to 433 s each on 16 vCPUs (AMD EPYC, Intel Xeon).", "melt and quench of the film with PET-MAD, 16 runs (132 atoms): 909 to 2,405 s each on 4 vCPUs (AMD EPYC, Intel Xeon).", "relaxation of the sheet on the film with PET-MAD and D3, 16 runs (168 atoms): 237 to 1,228 s each on 4 vCPUs (AMD EPYC, Intel Xeon).", "r²SCAN+rVV10 relaxation of the stack in our DFT code, 16 runs (168 atoms): 63 to 163 s each on 16 vCPUs (AMD EPYC, Intel Xeon)."]}